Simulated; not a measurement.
{"property": "how strain changes a hop's barrier", "host": "WC-type TaN", "formula": "TaN", "defect": "In on a site of Ta paired with a vacancy of Ta", "symbol": "In_Ta–v_Ta", "method": "Plane-wave PAW DFT, in a supercell of 96 sites with 5×5×4 k-points, Methfessel–Paxton smearing of 0.2 eV and the defect's own symmetry, at 0 K and without vibrations, dispersion or spin–orbit coupling. The starts are the lowest form and the highest saddle of the lowest path for long-range travel that a search with elastic bands had found in r²SCAN, without strain and with an older build. That path keeps the vacancy within 4.2 Å of the guest. PBEsol relaxed the atoms to 0.005 eV/Å without strain, and to 0.01 at each strain of the series. The saddle, to twice those forces, came from a minimum-mode search on 2×2×2 k-points that tested its curvature and order once but not its ends, and was mostly followed by relaxations across that mode and our own Newton steps along it. r²SCAN and RPBE each moved the atoms again, without strain. Each method has its own lattice and elastic constants, and its cutoff's middle is 510 eV in PBEsol, 570 eV in r²SCAN and 510 eV in RPBE. Each relaxed cell was searched for lower electronic states of that symmetry. A strained one starts from the unstrained structure and magnetic order, so another form may come lower under strain. Dipoles come from the stress less the perfect supercell's, averaged over the defect's own symmetry.", "known_error": "This kind missed its check against measurements. The main methods missed five measured migration volumes, all small and four of them in metals, by 93% of their mean size on average, and one in its sign. PBEsol came within 15% on average of ten activation volumes of diffusion in Cu, Ag, Au and Al, but those are mostly the vacancy's formation. Five interstitials' anisotropies at rest in bcc metals came within 4% on average, though four were measured only as one range. No compound or saddle's anisotropy was checked. The k-mesh suits the barrier and the migration volume, in which its error mostly cancels, but is coarse for each state's own relaxation volume and dipole. ", "definitions": "Strain and stress are positive in tension. The conventional cell's a lies along x and its b in the plane of x and y, and tensors are listed as xx, yy, zz, yz, xz and xy. The elastic dipole is minus the formation energy's slope in the strain, with the atoms' chemical potentials fixed. The relaxation volume is that energy's slope in the pressure, where 1 Å³ is 6.24 meV/GPa. It's the crystal's change of volume at a fixed number of sites. An atom's listed neighbours are only its nearest, and may leave out bonds that are over about a tenth longer. So these volumes and the series leave out the new site that a vacancy's atom may take elsewhere, which its formation volume and enthalpy would include. The barrier is the saddle's energy over the lowest form's, which needn't lie beside it, and leaves out the defect's formation. The migration dipole is the saddle's less the mean over the lowest form's orientations, and a positive migration volume means that pressure raises the barrier. Under biaxial strain the crystal is a film on the named plane with a free face, and under uniaxial stress a bar along the named direction with free sides, both by linear elasticity. Slopes are for the printed orientation under each equivalent plane or direction. The series takes at each sign the one that lowers the energy most, as if the defect could turn, and does so for the form and the saddle separately, so it gives the easiest copy of this hop, which needn't be enough for long-range travel. The barrier's slopes hold only while a strain splits the lowest form's orientations by less than kT.", "notes": ["In this host the slopes under biaxial strain or uniaxial stress may depend on the k-mesh. In three of eight repeats on a finer k-mesh in non-cubic metals, a single defect's slope under biaxial strain or uniaxial stress moved by 12 to 17%, while its volume held.", "Another form lay within 0.15 eV of the lowest, and could fall below it under strain.", "Without strain, one such path runs only within one plane, or any equivalent one, and the search found none as low that spreads further."], "host_crystal": {"space_group": "P-6m2", "a_b_c_Å": {"PBEsol": [2.924, 2.924, 2.871], "r²SCAN": [2.936, 2.936, 2.885], "RPBE": [2.964, 2.964, 2.913]}, "volume_per_atom_Å3": {"PBEsol": 10.63, "r²SCAN": 10.77, "RPBE": 11.08}, "bulk_modulus_GPa": {"PBEsol": 359, "r²SCAN": 356, "RPBE": 319}, "elastic_constants_in_PBEsol_GPa": {"C11": 666, "C12": 216, "C13": 156, "C33": 852, "C44": 254, "C66": 225}}, "lowest_form": {"structure_in_PBEsol": {"point_group_within_0.04_Å": "m", "in_words": "One In has 6 N at 2.29 to 2.35 Å, and lies on a site of Ta, which in the perfect crystal has 6 neighbours at a mean 2.22 Å. A site of Ta, which in the perfect crystal has 6 neighbours at a mean 2.22 Å, is empty, with 6 N at 2.32 Å from its middle.", "nearest_atoms_Å": ["In -1.46 -0.02 0.00", "N -0.02 -0.91 -1.53", "N -0.02 -0.91 1.53", "N 1.44 1.81 -1.47", "N 3.02 -0.89 -1.47", "N 1.44 1.81 1.47", "N 3.02 -0.89 1.47", "N -3.01 -0.88 -1.53", "N -3.01 -0.88 1.53", "N -1.44 1.80 -1.49", "N -1.44 1.80 1.49"]}, "Bader_charges_and_volumes_in_PBEsol": "In +1.17 e and 12.6 Å³; the perfect host's N -1.57 e and 9.6 Å³; the perfect host's Ta +1.57 e and 11.6 Å³", "elastic_dipole_eV": {"PBEsol": [5.5, 6.6, -12.4, 0.0, 0.0, 0.9], "r²SCAN": [6.0, 7.1, -13.3, 0.0, 0.0, 1.0], "RPBE": [6.9, 8.1, -10.5, 0.0, 0.0, 1.0]}, "relaxation_volume_Å3": {"PBEsol": 0.3, "r²SCAN": 0.3, "RPBE": 1.1}}, "saddle": {"structure_in_PBEsol": {"point_group_within_0.04_Å": "mm2", "in_words": "One In has 2 N at 2.15 Å, and lies 0.38 Å from a site of Ta, which in the perfect crystal has 6 neighbours at a mean 2.22 Å. One Ta lies between the sites, with 2 N at 1.98 Å. A site of Ta, which in the perfect crystal has 6 neighbours at a mean 2.22 Å, is empty, with 6 N at 2.22 to 2.33 Å from its middle. A second has the same distances.", "nearest_atoms_Å": ["In -1.82 -1.05 0.00", "Ta 0.40 0.23 0.00", "N 1.50 0.87 -1.52", "N 1.50 0.87 1.52", "N -3.10 -1.79 -1.56", "N -3.10 -1.79 1.56", "N -1.46 0.84 -1.48", "N 0.00 -1.68 -1.48", "N -1.46 0.84 1.48", "N 0.00 -1.68 1.48", "N -0.03 3.46 -1.49", "N -0.03 3.46 1.49", "N 2.99 -1.76 -1.49", "N 2.99 -1.76 1.49"]}, "change_in_the_cell's_moment_μB": {"PBEsol": 0.0, "r²SCAN": 0.5, "RPBE": 0.0}, "guest's_moment_μB": {"PBEsol": 0.0, "r²SCAN": 0.0, "RPBE": 0.0}, "Bader_charges_and_volumes_in_PBEsol": "In +0.94 e and 12.0 Å³; Ta +2.04 e and 12.7 Å³", "elastic_dipole_eV": {"PBEsol": [15.0, 6.2, -11.0, 0.0, 0.0, 7.6], "r²SCAN": [15.3, 6.9, -11.1, 0.0, 0.0, 7.3], "RPBE": [16.1, 8.2, -8.0, 0.0, 0.0, 6.8]}, "relaxation_volume_Å3": {"PBEsol": 1.9, "r²SCAN": 2.1, "RPBE": 3.1}}, "hop": {"largest_moves_between_its_ends": "Ta by (1.5, -2.6, 0.0) Å", "barrier_eV": {"PBEsol": 3.78, "r²SCAN": 4.0, "RPBE": 3.74}, "migration_dipole_eV": {"PBEsol": [9.0, 0.2, 1.4, 0.0, 0.0, 7.6], "r²SCAN": [8.7, 0.3, 2.2, 0.0, 0.0, 7.3], "RPBE": [8.6, 0.7, 2.5, 0.0, 0.0, 6.8]}, "migration_volume_Å3": {"PBEsol": 1.6, "r²SCAN": 1.7, "RPBE": 2.0}, "slopes_of_the_barrier": {"meV_per_%_of_biaxial_strain": {"(0 0 1)": {"PBEsol": -87, "r²SCAN": -82, "RPBE": -85}}, "meV_per_%_of_strain_under_uniaxial_stress": {"[1 0 0], [1 1 0]": {"PBEsol": -88, "r²SCAN": -84, "RPBE": -81}, "[0 1 0]": {"PBEsol": 84, "r²SCAN": 80, "RPBE": 72}}}, "classical_rates_with_an_assumed_prefactor_of_1e13_per_s": {"at_400_°C": {"log10_of_hops_per_s": {"PBEsol": -15.3, "r²SCAN": -17.0, "RPBE": -15.0}, "factor_at_1_GPa_of_pressure": {"PBEsol": 0.84, "r²SCAN": 0.83, "RPBE": 0.81}, "range_of_the_methods_in_decades": 2.0}}}, "agreement_of_the_methods": "Each of the defect's volumes and slopes has 3 methods. Of the 6 that aren't close to zero, they agree on every sign, and their range is a median 16% of the largest size.", "series_in_PBEsol": {"hydrostatic_pressure": {"volume_change_%": [-1.5, 0.0, 1.5], "pressure_GPa": [5.57, 0.0, -5.19], "lowest_form": {"mean_distance_from_In_to_its_6_nearest_N_Å": [2.31, 2.326, 2.343], "mean_distance_from_an_empty_site_of_Ta_to_its_neighbours_Å": [2.302, 2.321, 2.34]}, "saddle": {"mean_distance_from_In_to_its_2_nearest_N_Å": [2.139, 2.153, 2.167], "mean_distance_from_an_empty_site_of_Ta_to_its_neighbours_less_any_that_has_left_its_site_Å": [2.268, 2.285, 2.302]}, "barrier_eV": [3.837, 3.783, 3.727]}, "biaxial_strain_on_(0 0 1)": {"strain_%": [-2.0, -1.0, 0.0, 1.0, 2.0], "stress_GPa": [-17.87, -8.59, 0.0, 7.93, 15.24], "volume_change_per_unit_strain": 1.63, "lowest_form": {"mean_distance_from_In_to_its_6_nearest_N_Å": [2.299, 2.312, 2.326, 2.341, 2.357], "mean_distance_from_an_empty_site_of_Ta_to_its_neighbours_Å": [2.287, 2.304, 2.321, 2.338, 2.356]}, "saddle": {"mean_distance_from_In_to_its_2_nearest_N_Å": [2.142, 2.147, 2.153, 2.159, 2.165], "mean_distance_from_an_empty_site_of_Ta_to_its_neighbours_less_any_that_has_left_its_site_Å": [2.262, 2.273, 2.285, 2.296, 2.308]}, "barrier_eV": [3.935, 3.864, 3.783, 3.691, 3.587]}, "uniaxial_stress_along_[1 0 0]_unless_another_is_named": {"strain_%": [-1.0, 0.0, 1.0], "stress_GPa": [-6.01, 0.0, 5.63], "volume_change_per_unit_strain": 0.58, "lowest_form": {"direction": ["[1 0 0]", null, "[1 1 0]"], "mean_distance_from_In_to_its_6_nearest_N_Å": [2.322, 2.326, 2.333], "mean_distance_from_an_empty_site_of_Ta_to_its_neighbours_Å": [2.316, 2.321, 2.327]}, "saddle": {"direction": ["[0 1 0]", null, "[1 0 0]"], "mean_distance_from_In_to_its_2_nearest_N_Å": [2.154, 2.153, 2.156], "mean_distance_from_an_empty_site_of_Ta_to_its_neighbours_less_any_that_has_left_its_site_Å": [2.277, 2.285, 2.287]}, "barrier_eV": [3.698, 3.783, 3.708]}}, "run_times": ["PBEsol relaxation and search for lower states of the perfect supercell, in the DFT code (96 atoms): 102 s on 32 vCPUs (AMD EPYC).", "PBEsol relaxation and search for lower states, in the DFT code (95 atoms): 831 s on 32 vCPUs (Intel Xeon).", "PBEsol relaxations and searches for lower states under strain of the perfect supercell, in the DFT code, 5 runs (96 atoms): 244 to 981 s each on 32 vCPUs (AMD EPYC, Intel Xeon).", "PBEsol relaxations and searches for lower states under strain, in the DFT code, 3 runs (95 atoms): 1,828 to 3,005 s each on 32 vCPUs (AMD EPYC).", "PBEsol saddle search, in the DFT code (95 atoms): 695 s on 32 vCPUs (Intel Xeon).", "PBEsol saddle search and search for lower states, in the DFT code (95 atoms): 3,449 s on 32 vCPUs (Intel Xeon).", "PBEsol saddle searches and searches for lower states under strain, in the DFT code, 3 runs (95 atoms): 1,175 to 3,020 s each on 32 vCPUs (AMD EPYC, Intel Xeon).", "r²SCAN relaxation and search for lower states of the perfect supercell, in the DFT code (96 atoms): 177 s on 32 vCPUs (AMD EPYC).", "r²SCAN relaxation and search for lower states, in the DFT code (95 atoms): 3,075 s on 32 vCPUs (Intel Xeon).", "r²SCAN saddle search and search for lower states, in the DFT code (95 atoms): 1,785 s on 32 vCPUs (Intel Xeon).", "RPBE relaxation and search for lower states of the perfect supercell, in the DFT code (96 atoms): 99 s on 32 vCPUs (AMD EPYC).", "RPBE relaxation and search for lower states, in the DFT code (95 atoms): 1,877 s on 32 vCPUs (Intel Xeon).", "RPBE saddle search and search for lower states, in the DFT code (95 atoms): 718 s on 32 vCPUs (AMD EPYC)."]}